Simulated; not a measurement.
{"formula": "Ca2Al(SO4)2ClF2·4H2O", "space_group": "I4/m", "property": "electric field gradients and quadrupole couplings", "method": {"name": "r²SCAN", "program": "dft", "known_error": "In our tests on 74 crystals, 83 quadrupole couplings of various elements lay typically 10% from the measured ones, and within 25% four times in five, though small ones can be far off."}, "notes": ["The gradients are for atoms at rest. Vzz is the tensor's principal value of largest size. A coupling is the size of eQVzz/h, for the isotope's tabulated quadrupole moment Q (Stone, IAEA, INDC(NDS)-0833, 2021). A site's number counts its element's sites in the structure's order.", "Our tests had no ²H. Where water or a CH₃, NH₃ or NH₄ group turns, a measured coupling is an average, and can be far smaller.", "The remaining notes are on the crystal's structure and ground state.", "The gap in r²SCAN is typically 20 to 30% too narrow, by our tests."], "structure": {"cell": {"a": 6.842, "c": 13.266}, "sites": [["Ca", "4e", 0, 0, 0.2997], ["Al", "2a", 0, 0, 0], ["H", "16i", 0.1062, 0.3371, 0.0601], ["S", "4d", 0, 0.5, 0.25], ["Cl", "2b", 0, 0, 0.5], ["O", "8h", 0.0502, 0.2759, 0], ["O", "16i", 0.067, 0.6631, 0.3148], ["F", "4e", 0, 0, 0.1323]], "relaxed_in": "r²SCAN", "starting_structure": "a measured one from the Crystallography Open Database"}, "values": {"sites": {"Ca": {"Vzz_1e21_V_per_m2": -0.29, "asymmetry": 0.0, "isotope": "43Ca", "quadrupole_coupling_size_MHz": 0.289, "highest_NQR_line_MHz": 0.062}, "Al": {"Vzz_1e21_V_per_m2": -1.13, "asymmetry": 0.0, "isotope": "27Al", "quadrupole_coupling_size_MHz": 4.0, "highest_NQR_line_MHz": 1.2}, "H": {"Vzz_1e21_V_per_m2": 3.45, "asymmetry": 0.13, "isotope": "2H", "quadrupole_coupling_size_MHz": 0.238, "highest_NQR_line_MHz": 0.186}, "S": {"Vzz_1e21_V_per_m2": 0.113, "asymmetry": 0.0, "isotope": "33S", "quadrupole_coupling_size_MHz": 0.189, "highest_NQR_line_MHz": 0.095}, "Cl": {"Vzz_1e21_V_per_m2": 3.47, "asymmetry": 0.0, "Vzz_axis": "along c (towards a neighbouring Ca)", "isotope": "35Cl", "quadrupole_coupling_size_MHz": 6.86, "highest_NQR_line_MHz": 3.43}, "O1": {"Vzz_1e21_V_per_m2": -14.8, "asymmetry": 0.6, "isotope": "17O", "quadrupole_coupling_size_MHz": 9.18, "highest_NQR_line_MHz": 2.59}, "O2": {"Vzz_1e21_V_per_m2": 13.6, "asymmetry": 0.11, "isotope": "17O", "quadrupole_coupling_size_MHz": 8.39, "highest_NQR_line_MHz": 2.51}, "F": {"Vzz_1e21_V_per_m2": 7.33, "asymmetry": 0.0}}}, "ground_state": {"method": "r²SCAN", "program": "dft", "energy_above_hull_meV_per_atom": 2, "magnetic_order": "none"}, "notes_on_the_results": {"notes": ["By Löwdin's projections, Cl's p orbital along the axis of Vzz holds 1.82 electrons, and the two across it 1.91 each on average. These counts move charge from anions to cations, so they compare only between sites with like neighbours, and to about 0.03 electron. In our tests an imbalance of under 0.2 electron followed the gradient poorly."]}, "run_times": {"this_property": ["r²SCAN single point with electric field gradients (28 atoms, 128 k-points): 7 s on 16 vCPUs (AMD EPYC).", "r²SCAN single point (28 atoms, 128 k-points): 9 s on 16 vCPUs (AMD EPYC).", "Together these used 4.3 vCPU-minutes."]}}